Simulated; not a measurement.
{"formula": "Sr2AmOsO6", "space_group": "P2_1/c", "property": "relaxed structure and formation energy", "method": {"name": "r²SCAN", "program": "dft", "known_error": "On compounds of Pa to Cm in our tests, with or without rVV10, it missed over 50 measured formation enthalpies by 0.07 to 0.08 eV per atom and 147 volumes by 2.2% on average."}, "notes": ["DFT took every step of the relaxation. No distortion of lower symmetry was looked for, except any that an order of spins or orbitals brings, so the crystal may be unstable against one.", "The values with spin–orbit coupling rest on a further run, with no atom moved and the spins started along c. All the others leave it out. With Pa to Cm we haven't tested the coupling's effect on the formation energy against measurement, and it can differ much between functionals and between programs.", "The hull is built from a list of measured and predicted phases of these elements, in the same method. Most of those were relaxed by a learned potential and then loosely by DFT, which in a few left the potential's cell as it was.", "In our tests the cohesive energies of 22 transition metals missed by 0.4 eV per atom on average, and a compound carries its elements' errors in proportion.", "In our tests the cohesive energies of Th to Cm missed by up to 1 eV per atom.", "The density takes Am's mass number as 243.", "A label such as O1 counts that element's sites, in the structure's order.", "Our list of phases has no other structure of this formula, so none was compared.", "Nearly all the compounds of Am from which the hull is built are copies of like elements' compounds, so a missing competing phase is likelier than usual.", "A partly filled 5f shell has several states in r²SCAN, and a calculation can end in one that is up to 0.1 eV per atom above the lowest, with another gap and another ranking of the magnetic orders. In our tests against measurement, r²SCAN bound trivalent americium too weakly, by about 0.8 eV for each Am atom, and tetravalent by 0.4. So it can make americium divalent where it really isn't.", "The moments on americium are the spins alone, without the orbital moment. In trivalent americium, the usual kind, the orbital moment cancels the spin, so americium may really have no moment.", "Americium has no stable isotope, so this crystal is radioactive.", "Without a U, r²SCAN can turn an insulating oxide or halide with moments into a metal.", "The magnetic orders were compared without spin–orbit coupling, which is strong on Os, and can change which is lowest.", "r²SCAN can give a metal moments that are too large, or that the real one lacks, and can choose the wrong order."], "caution": "Some of these results are doubtful; see the notes after them.", "structure": {"cell": {"a": 5.832, "b": 5.923, "c": 10.005, "beta": 124.72}, "sites": [["Sr", "4e", 0.2627, 0.0411, 0.7512], ["Am", "2a", 0, 0, 0], ["Os", "2d", 0.5, 0, 0.5], ["O", "4e", 0.1853, 0.0265, 0.2674], ["O", "4e", 0.2734, 0.6944, 0.0422], ["O", "4e", 0.3564, 0.2295, 0.0475]], "relaxed_in": "r²SCAN", "before_relaxation": {"source": "a guess, made by putting other elements into another crystal's structure, with its cell estimated from like compounds, by learned potentials and a fit to DFT's volumes", "space_group": "P2_1/c", "cell": {"a": 5.83, "b": 5.851, "c": 10.089, "beta": 125.16}, "sites": [["Sr", "4e", 0.2601, 0.0396, 0.751], ["Am", "2a", 0, 0, 0], ["Os", "2d", 0.5, 0, 0.5], ["O", "4e", 0.1863, 0.0247, 0.2694], ["O", "4e", 0.2729, 0.6934, 0.0428], ["O", "4e", 0.3565, 0.2282, 0.0457]]}}, "values": {"formation_energy_eV_per_atom": -2.559, "energy_above_hull_meV_per_atom": 4, "cohesive_energy_eV_per_atom": 5.66, "band_gap_eV": 0.0, "states_at_fermi_level_per_eV_per_atom": 0.03, "unenhanced_sommerfeld_coefficient_mJ_per_K2_per_mol_of_atoms": 0.07, "density_g_per_cm3": 8.24, "volume_Å3_per_atom": 14.21, "magnetic_order": "ferrimagnetic", "kind_of_order_is_decided_in_this_method": false, "net_moment_μB_per_formula_unit": 3.0, "formation_energy_with_spin_orbit_eV_per_atom": -2.586, "band_gap_with_spin_orbit_eV": 0.0, "states_at_fermi_level_with_spin_orbit_per_eV_per_atom": 0.18, "dimensions_of_bonding": 3, "is_polar": false, "nearest_neighbours_Å": {"Os–O": 1.97, "Am–O": 2.25, "Sr–O": 2.54}, "neighbours": {"Sr": "8 O at 2.54 to 2.96 Å [2 more O at 3.35 to 3.41 Å]", "Am": "6 O (2 at 2.25, 2 at 2.29 and 2 at 2.30 Å) [AmO₆ octahedron]", "Os": "6 O (2 at 1.97 and 4 at 1.99 Å) [OsO₆ octahedron]", "O1": "1 Os at 1.99 Å, 1 Am at 2.25 Å and 2 Sr at 2.54 and 2.62 Å", "O2": "1 Os at 1.97 Å, 1 Am at 2.29 Å and 3 Sr (1 at 2.54, 1 at 2.77 and 1 at 2.96 Å)", "O3": "1 Os at 1.99 Å, 1 Am at 2.30 Å and 3 Sr (1 at 2.54, 1 at 2.75 and 1 at 2.91 Å)"}, "shortest_distances_of_other_pairs_Å": {"Sr–Os": 3.4, "Sr–Am": 3.42}, "lowest_mixture_of_other_formulas": [{"formula": "Sr3OsO6", "space_group": "P-1", "share_of_atoms": 0.545, "formation_energy_eV_per_atom": -2.449, "structure_is_by_analogy": true}, {"formula": "Am11O20", "space_group": "P-1", "share_of_atoms": 0.282, "formation_energy_eV_per_atom": -3.176, "structure_is_by_analogy": true}, {"formula": "Sr2OsO5", "space_group": "C2/m", "share_of_atoms": 0.145, "formation_energy_eV_per_atom": -2.281, "structure_is_from": "our own calculations"}, {"formula": "Os", "share_of_atoms": 0.027}], "energy_above_that_mixture_meV_per_atom": 4}, "notes_on_the_results": {"notes": ["The states at the Fermi level are averaged over about 0.1 eV. Its bands overlap so little that this average may be what gives it most of them, so they and the Sommerfeld coefficient are only rough.", "Through its 8 O, Sr shares faces with 1 Am and 1 Os, edges with 4 Sr, 2 Am and 2 Os, and corners with 6 Sr, 1 Am and 1 Os. Through its 6 O, Am shares faces with 2 Sr, edges with 4 Sr, and corners with 2 Sr and 6 Os. Through its 6 O, Os shares faces with 2 Sr, edges with 4 Sr, and corners with 2 Sr and 6 Am.", "The formation energy is relative to fcc Sr (ferromagnetic in r²SCAN, unlike the real metal; the moments lower that metal by about 8 meV per Sr atom), distorted double hcp Am (antiferromagnetic in r²SCAN, unlike the real metal), hcp Os and O₂ molecules.", "The relaxed crystal is itself among the listed phases, one built by analogy with a form of Sr₂YOsO₆.", "The magnetic order is undecided, since the lowest states are too close to rank with confidence.", "The gap depends on the order: in r²SCAN and on the same k-points, another state, with opposed spins and no net moment, has a gap of 0.25 eV.", "Any gap is under 0.05 eV, as the valence and conduction bands touch or nearly do. r²SCAN puts the filled 5f levels of americium too high and the empty ones too low, which can close a gap, and then makes its magnetic order unreliable.", "With spin–orbit coupling it has no gap, as the valence and conduction bands, of both spins together, touch."]}, "run_times": {"relaxation_and_ground_state": ["r²SCAN single point (20 atoms, 36 k-points, spin-polarised): 3.0 min on 4 vCPUs (AMD EPYC).", "r²SCAN single point, 29 runs (spin-polarised): from 17 s (20 atoms, 96 k-points, light settings) to 14 min (20 atoms, 384 k-points) on 16 vCPUs, summing to 77 min.", "r²SCAN relaxation, with its SCF unconverged (20 atoms, 72 k-points, spin-polarised): 3.0 min on 16 vCPUs (Intel Xeon).", "r²SCAN relaxation, 6 runs (spin-polarised): from 67 s (20 atoms, 150 k-points, 2 steps) to 66 min (20 atoms, 384 k-points, 10 steps) on 16 vCPUs, summing to 2.0 h.", "r²SCAN single point with band energies, 5 runs (20 atoms, 384 k-points, spin-polarised): from 96 s (bands at 11 k-points) to 7.7 min (bands at 8 k-points) on 16 vCPUs, summing to 26 min.", "r²SCAN single point with density of states (20 atoms, 64 k-points, 512-point k-mesh for the density of states, spin-polarised): 1.7 min on 16 vCPUs (Intel Xeon).", "r²SCAN+SOC single point with density of states (20 atoms, 64 k-points, 512-point k-mesh for the density of states): 10 min on 16 vCPUs (Intel Xeon).", "r²SCAN+SOC single point with band energies (20 atoms, 64 k-points, bands at 16 k-points): 6.3 min on 16 vCPUs (Intel Xeon).", "Together these used 66 vCPU-hours."]}}